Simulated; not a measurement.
{"formula": "SrCa2Sb2", "space_group": "P-3m1", "property": "lattice thermal conductivity", "of": {"temperature_K": 600}, "method": {"name": "the phonons' Boltzmann equation with three-phonon, four-phonon and isotope scattering, and wave-like tunnelling between branches, on forces from r²SCAN+rVV10", "program": "The DFT code, phono3py 4.13 and FourPhonon 1.3, with our own scripts for the force constants", "known_error": "In our test of r²SCAN near 300 K on 44 crystals that are bonded in three dimensions, it lay typically 13% above single crystals' measured values and 50% above polycrystals', and one in ten was off by a factor of 2."}, "notes": ["The crystal is taken as perfectly ordered, and any mixing of its elements on one kind of site, as in a solid solution, would usually lower the conductivity, and greatly if their masses differ widely.", "The conductivity is a mean over directions, for the perfect lattice as it is at 0 K, whether or not that survives to this temperature.", "The force constants were fitted to the forces in 114 randomly displaced supercells, with Born charges found by perturbation theory with r²SCAN.", "The strongest bonds set the cubic forces' share, which says little of a loosely held atom.", "The carriers' medians are weighted by the heat that each mode carries, and that of the free path needn't be the product of the other two. These medians follow whichever modes still carry the heat, so more scattering can raise them.", "Branches are counted from the lowest at each wavevector.", "The phonons' mesh has 2,475 wavevectors, and a listed mode's share of the heat is that of all its equivalent wavevectors together. The modes nearest Γ also stand for the longer waves that the mesh misses, so their shares, and those of the lowest frequencies, depend on the mesh.", "Tunnelling between branches is in the conductivity, and is left out of the shares of the heat and of the medians.", "Wavevectors q are in the reciprocal axes of the conventional cell.", "The values leave out spin–orbit coupling.", "The remaining notes are on the crystal's structure and ground state.", "The gap in r²SCAN+rVV10 is typically 20 to 30% too narrow, by our tests."], "values": {"conductivity_W_per_m_K": 1.5, "conductivity_by_axis_W_per_m_K": {"a": 1.4, "b": 1.4, "c": 1.6}, "isotopically_pure_conductivity_W_per_m_K": 1.5, "conductivity_in_100_nm_grains_W_per_m_K": 1.2, "conductivity_by_axis_within_one_100_nm_grain_W_per_m_K": {"a": 1.1, "b": 1.1, "c": 1.3}, "frequency_below_which_heat_is_carried_in_100_nm_grains_cm-1": {"50%": 53, "90%": 87}, "percent_of_heat_by_the_lowest_three_branches_in_100_nm_grains": 75, "lattice_thermal_diffusivity_mm2_per_s": 1.3, "isochoric_heat_capacity_MJ_per_m3_K": 1.14, "heat_carriers": {"median_free_path_nm": 13, "median_speed_km_per_s": 2.1, "median_lifetime_ps": 5.3, "percent_of_heat_capacity_that_carries_half_the_heat": 2.0}, "frequency_below_which_heat_is_carried_cm-1": {"50%": 46, "90%": 83}, "percent_of_heat_by_frequency_cm-1": {"0 to 20": 13, "20 to 30": 17, "30 to 40": 12, "40 to 50": 11, "50 to 60": 13, "60 to 70": 12, "70 to 80": 10, "80 to 90": 5, "90 to 100": 2, "over 100": 4}, "percent_of_heat_by_branch": {"1": 23, "2": 28, "3": 29, "4": 7, "5": 7, "6": 1, "7 to 15": 5}, "modes_that_carry_the_most_heat": [{"branch": 2, "at": "q = (1/15, 0, 1/11)", "equivalent_wavevectors": 6, "frequency_cm-1": 15, "speed_km_per_s": 2.4, "lifetime_ps": 84, "percent_of_heat": 3.1}, {"branch": 1, "at": "q = (1/15, 0, 1/11)", "equivalent_wavevectors": 6, "frequency_cm-1": 12, "speed_km_per_s": 2.2, "lifetime_ps": 99, "percent_of_heat": 3.0}, {"branch": 3, "at": "q = (1/15, 0, 0)", "equivalent_wavevectors": 6, "frequency_cm-1": 20, "speed_km_per_s": 4.0, "lifetime_ps": 21, "percent_of_heat": 2.6}, {"branch": 3, "at": "q = (0, 1/15, 1/11)", "equivalent_wavevectors": 6, "frequency_cm-1": 26, "speed_km_per_s": 4.1, "lifetime_ps": 24, "percent_of_heat": 2.6}, {"branch": 3, "at": "q = (0, 0, 1/11)", "equivalent_wavevectors": 2, "frequency_cm-1": 12, "speed_km_per_s": 3.2, "lifetime_ps": 88, "percent_of_heat": 1.8}, {"branch": 3, "at": "q = (1/15, 1/15, 1/11)", "equivalent_wavevectors": 12, "frequency_cm-1": 38, "speed_km_per_s": 3.9, "lifetime_ps": 7.7, "percent_of_heat": 1.2}, {"branch": 2, "at": "q = (1/15, 0, 0)", "equivalent_wavevectors": 6, "frequency_cm-1": 13, "speed_km_per_s": 2.6, "lifetime_ps": 20, "percent_of_heat": 1.1}, {"branch": 1, "at": "q = (1/15, 0, 0)", "equivalent_wavevectors": 6, "frequency_cm-1": 11, "speed_km_per_s": 2.1, "lifetime_ps": 28, "percent_of_heat": 1.0}], "heat_capacity_weighted_anharmonic_linewidth_percent_of_frequency": 3.4, "cubic_forces_at_classical_thermal_displacements_percent_of_harmonic": 27, "four_phonon_percent_of_heat_carrying_phonons_scattering": 14, "tunnelling_percent_of_conductivity": 6}, "structure": {"cell": {"a": 5.117, "c": 7.925}, "sites": [["Sr", "1a", 0, 0, 0], ["Ca", "2d", "1/3", "2/3", 0.3538], ["Sb", "2d", "1/3", "2/3", 0.7624]], "relaxed_in": "r²SCAN+rVV10", "starting_structure": "a calculated one, made by putting other elements into a structure from the Materials Project or the Crystallography Open Database and relaxing it with the learned potential PET-OMat"}, "ground_state": {"method": "r²SCAN+rVV10", "program": "dft", "energy_above_hull_meV_per_atom": 0, "magnetic_order": "none"}, "notes_on_the_results": {"notes": ["The conductivity would be 18% higher without four-phonon scattering, and 1% lower in the relaxation-time approximation.", "Our own correction for the longest sound waves, which phono3py's mesh samples poorly, gives 7% of the conductivity.", "The grains' walls are taken to scatter every phonon. The conductivity in grains includes 0.09 W/(m K) of tunnelling, which was calculated again with the walls' scattering added to the modes' widths. The values by axis within one grain include tunnelling.", "Tunnelling isn't calculated again for the mean values without four-phonon scattering and with one isotope of each element, but is held at 0.09 W/(m K).", "By the fitted force constants, the lowest optical mode at Γ is 77 cm⁻¹, moving the atoms mostly perpendicular to c, with 85% of its kinetic energy on Sb and 15% on Ca; and the lowest mode of the waves that double the cell, at L, is 46 cm⁻¹, with 62% of its kinetic energy on Sb, 20% on Sr and 18% on Ca. A mode can be low because its atoms are heavy, so these shares needn't show which atom is held most loosely.", "A separate calculation of its harmonic spectrum, by frozen waves, found no imaginary mode at its own wavevectors."]}, "run_times": {"this_property": ["Drawing of randomly displaced supercells: 1 s on 4 vCPUs (AMD EPYC).", "r²SCAN+rVV10 single point, 52 runs (30 atoms): from 9 s (2×2×2 k-mesh) to 21 s (18 k-points) on 16 vCPUs (AMD EPYC), summing to 10 min.", "r²SCAN+rVV10 single point, 66 runs: from 14 s (20 atoms, 2×2×2 k-mesh) to 29 s (25 atoms, 2×2×2 k-mesh) on 4 vCPUs (AMD EPYC), summing to 21 min.", "r²SCAN DFPT permittivity and Born charges with their ground state (5 atoms, 108 k-points, further k-points of its own for the field's response): 24 s on 4 vCPUs (AMD EPYC).", "phono3py and FourPhonon, phonon Boltzmann transport with three-phonon scattering and randomly sampled four-phonon processes, after a fit of force constants to given forces (5 atoms, 2,475 three-phonon q-points): 2.5 min on 16 vCPUs (Intel Xeon).", "Together these used 4.9 vCPU-hours."]}}